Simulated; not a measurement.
{"material": "amorphous Si₅₂Ge₃₄Al₁₄ oxide", "nominal_atomic_percent": {"Al": 4.78, "Ge": 11.6, "O": 65.87, "Si": 17.75}, "how_its_cells_were_made": "The learned potential PET-MAD-S 1.6 cooled 6 melts of about 100 atoms (starting temperature 3900 to 4400 K) at 86 to 96 K/ps, with its pressure corrected to DFT's, to 45% of their starting temperature, and then to 300 K in a few ps. VASP, in r²SCAN+rVV10 without spin, then relaxed each glass's atoms and volume at 0 K. Springs kept the hot anions from pairing. So fast a quench leaves more disorder than a real glass has, and the composition may really crystallise or unmix.", "cell": "Number 2 of 6. One cell's values scatter about the glass's.", "atoms_in_the_cell": {"Al": 6, "Ge": 11, "O": 65, "Si": 17}, "structure": {"method": "A learned potential's quench, last relaxed in r²SCAN+rVV10 by our DFT code.", "cubic_cell_side_angstrom": 11.207, "positions_angstrom": {"Al": [[5.31, 7.6, 1.93], [2.72, 3.7, 9.41], [9.63, 1.24, 2.06], [6.21, 5.62, 4.28], [5.83, 3.26, 9.21], [5.84, 4.87, 7.17]], "Ge": [[4.36, 5.29, 11.14], [2.34, 9.79, 4.58], [5.57, 9.06, 4.52], [2.72, 1.47, 1.65], [10.71, 9.62, 8.54], [7.56, 3.12, 3.05], [5.4, 10.06, 7.61], [7.47, 7.53, 10.64], [0.43, 10.88, 1.42], [9.68, 5.93, 6.08], [9.83, 7.93, 3.92]], "O": [[1.71, 9.35, 2.97], [9.18, 10.02, 7.8], [3.94, 8.64, 1.74], [6.73, 10.6, 8.61], [9.83, 1.73, 5.27], [6.11, 9.27, 6.16], [2.08, 11.2, 0.96], [6.19, 2.11, 10.42], [10.16, 7.02, 0.63], [8.77, 6.18, 7.55], [1.4, 2.56, 1.21], [8.85, 8.93, 2.94], [0.98, 2.67, 4.83], [4.34, 6.84, 10.29], [4.4, 8.83, 8.36], [9.16, 2.83, 2.45], [11.12, 2.36, 9.83], [10.09, 4.35, 5.48], [2.96, 1.51, 3.36], [6.77, 5.22, 5.83], [10.38, 0.78, 0.45], [7.18, 4.79, 3.1], [3.06, 2.21, 8.57], [8.87, 0.88, 9.39], [3.31, 2.15, 5.88], [4.52, 0.33, 7.31], [6.44, 2.25, 1.99], [4.39, 4.28, 9.54], [2.8, 6.96, 3.44], [7.9, 1.02, 6.92], [1.55, 7.32, 1.22], [2.06, 8.37, 5.55], [1.75, 0.09, 5.19], [5.64, 4.24, 0.52], [11.04, 0.44, 2.83], [11.15, 2.75, 7.26], [8.3, 10.91, 4.7], [2.67, 4.49, 11.2], [8.58, 8.88, 10.87], [0.33, 4.98, 1.28], [5.27, 3.02, 7.48], [7.34, 2.23, 4.59], [10.96, 6.87, 3.11], [0.08, 11.0, 9.44], [6.54, 7.75, 9.19], [8.82, 6.85, 4.86], [0.66, 9.2, 7.37], [11.01, 9.41, 0.83], [4.91, 6.23, 7.72], [7.02, 4.45, 8.57], [4.34, 6.04, 1.67], [9.69, 4.22, 8.9], [4.55, 5.05, 4.19], [4.06, 9.91, 4.46], [5.75, 7.41, 3.74], [10.76, 8.92, 5.02], [4.11, 1.99, 0.77], [2.53, 4.42, 2.63], [6.63, 7.39, 0.9], [0.04, 6.72, 6.39], [6.42, 9.87, 3.23], [1.22, 4.38, 8.9], [8.31, 6.05, 10.21], [10.75, 8.27, 9.62], [8.3, 0.15, 2.09]], "Si": [[1.68, 4.13, 1.29], [8.31, 1.19, 5.36], [3.55, 5.57, 3.09], [10.12, 8.45, 11.1], [5.63, 2.59, 0.66], [7.99, 10.3, 3.22], [0.55, 8.22, 6.11], [11.12, 3.5, 8.69], [4.01, 1.88, 7.31], [10.36, 0.97, 10.03], [8.47, 5.25, 8.83], [8.16, 0.02, 8.18], [2.53, 8.1, 2.27], [2.22, 1.62, 4.81], [5.0, 7.36, 8.85], [0.15, 6.56, 1.58], [10.82, 2.91, 5.69]]}}, "density": {"method": "The volume that VASP's r²SCAN+rVV10 gave after the learned potential's quench.", "known_error": "It was 4% from the measured density (root mean square) in 45 oxide glasses and dense films.", "g_per_cm3": 2.92}, "thermal_conductivity": {"method": "Calculated by the harmonic theory of Allen and Feldman, in r²SCAN+rVV10 without spin, by our plane-wave PAW DFT code. That relaxed the cell's atoms again at its volume, to 0.003 eV/Å, and found its force constants by perturbation theory, at 500 eV and Γ. They were interpolated to 4×4×4 wavevectors, with the long-ranged forces of the Born charges. A mode's diffusivity sums its couplings to the others by the heat flux, and we gave that sum's delta function a Gaussian's standard deviation of 1.4 meV, which is four spacings of the lower half of the modes. The modes have Bose–Einstein statistics, and the structure is frozen at every temperature. Anharmonicity, the long free paths of sound waves, any electrons' heat and a film's interfaces are left out.", "known_error": "It usually reads low, and it failed its check on films. For about 55 bulk oxide glasses at room temperature, it gave a median 0.8 of the measured value, and 0.65 to 1.1 for eight in ten. About a quarter of those were measured as diffusivities, which we multiplied by our own heat capacities. For 19 oxide and nitride films the median was 0.8 too, but that range was 0.5 to 1.6, and it predicted the changes between one laboratory's films no better than assuming none. In–Zn and In–Ga–Zn oxides read 0.45 to 0.75, and no oxide of Hf or Zr could be checked. Other temperatures are nearly unchecked, and the cold values can be much lower still, as Si₃N₄'s was at 100 K.", "at_300_k_w_per_m_k": 0.696, "along_x_y_and_z_at_300_k_w_per_m_k": [0.681, 0.667, 0.738], "by_temperature_w_per_m_k": {"100 K": 0.388, "150 K": 0.515, "200 K": 0.596, "250 K": 0.653, "300 K": 0.696, "400 K": 0.755, "500 K": 0.792, "600 K": 0.817}}, "dielectric_response": {"method": "Perturbation theory in r²SCAN+rVV10 by our DFT code, on a shifted 2×2×2 mesh, with the ions' part from the harmonic modes at Γ. One soft mode can dominate that part in a cell.", "known_error": "These weren't themselves checked against measurements. In 356 oxide cells both constants were a median 2% above those of a method in VASP, whose static constant erred by about 25% against measured oxides. That one was 1.6 to 1.8 times too high for five of nine films with much La or Zr, and only 0.4 to 0.6 of the four highest measured constants, those of Nb₂O₅, SrTa₂O₆, LaLuO₃ and a bismuth borate.", "electronic_dielectric_constant": 2.43, "static_dielectric_constant": 5.18, "mean_born_charges_e": {"Al": 2.64, "Ge": 3.24, "O": -1.64, "Si": 3.22}}, "run_times": ["r²SCAN+rVV10 relaxation, perturbation theory with a field and Allen–Feldman sums in our DFT code (99 atoms): 549 s on 16 vCPUs (AMD EPYC)."]}